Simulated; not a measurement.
{"formula": "MgSnP2", "space_group": "I-42d", "property": "point defect", "of": {"defect": "Mg vacancy"}, "method": {"name": "HSE06 supercell at one k-point, with the atoms held where r²SCAN left them after a search in PBEsol, and corrected for its size", "program": "VASP 6.6.1, with our DFT code for the band gap and the permittivities, and pydefect 0.10.1 for the correction", "known_error": "This sort of defect wasn't checked systematically, but donors' levels deeper than 0.1 eV were 0.3 eV from measured ones on average, and anion vacancies' 0.5 eV."}, "notes": ["Charges from +4 to −2 were calculated, in a supercell of 48 atoms whose images lie 11.0 Å apart. There, at one mean-value k-point, away from Γ, VASP relaxed 42 defect structures with PBEsol, and then, with r²SCAN, the best at each charge that the defect held. A relaxation stops, often at its first step in the second functional, once it is predicted to gain under 4 meV more in the first or 8 meV in the second, and that gain is counted. One that runs out of steps may have up to 50 meV left. The size correction (after Kumagai and Oba) uses a static permittivity of 10.4 to 11.1 by axis.", "At a charge of 0 or above, the vacancy's holes can bond the anions around it in many ways. So further starting structures brought those anions together, or moved one towards the empty site. The most promising new structures, if any, were also relaxed in r²SCAN, and count where it finds them clearly lower. A still lower one isn't ruled out.", "The remaining notes are on the crystal's structure and ground state.", "The gap in r²SCAN is typically 20 to 30% too narrow, by our tests."], "caution": "Some of these results are doubtful; see the notes after them.", "values": {"host_band_gap_eV": 2.09, "stable_charges": [1, 0, -2], "further_charges_may_be_stable": true, "transition_levels": [{"charges": "+1/0", "above_valence_band_eV": 0.86, "below_conduction_band_eV": 1.23}, {"charges": "0/-2", "above_valence_band_eV": 1.01, "below_conduction_band_eV": 1.09}]}, "structure": {"cell": {"a": 5.901, "c": 11.496}, "sites": [["Mg", "4a", 0, 0, 0], ["Sn", "4b", 0, 0, 0.5], ["P", "8d", 0.2537, 0.25, 0.125]], "relaxed_in": "r²SCAN", "starting_structure": "a calculated one from the Materials Project"}, "ground_state": {"method": "r²SCAN", "program": "our DFT code", "energy_above_hull_meV_per_atom": 0, "magnetic_order": "none"}, "notes_on_the_results": {"notes": ["VASP then ran HSE06 on five of the defect's structures and on the perfect cell, with the atoms held. Those are the states that were stable in r²SCAN or might become so, and the hybrid hasn't tested any other charge. The valence-band top is the perfect cell's highest level, moved by r²SCAN's step from its k-point to the true top, and the gap of 2.1 eV is HSE06's by our DFT code. These values leave out spin–orbit coupling, which hardly changes the ground state's gap.", "As the Fermi level rises through the gap, the defect's charge goes from +1 to 0, then −2. (+1/0) lies 0.86 eV above the valence-band top and 1.23 eV below the conduction-band bottom. (0/−2) lies 1.01 eV above the valence-band top and 1.09 eV below the conduction-band bottom. It takes more than one electron at once (negative U), and there the charge −1 lies 0.11 eV higher.", "Counting from the valence-band top, the study from r²SCAN's energies, in the same gap, has (+1/0) at 0.87 eV; (0/−2) at 0.99 eV.", "At a charge of −2, its 4 nearest P (at first 2.55 Å away) move about 0.2 Å inwards. At a charge of 0, one P atom nearby moves 2.6 Å, into the empty site, and then has 3 P at 2.26 to 2.30 Å. At a charge of +1, with one unpaired electron and 52% of the atoms' spin on two Sn, one P atom nearby moves 2.6 Å, into the empty site, and then has 3 P at 2.26 to 2.32 Å.", "At a charge of 0 and +1 it has in effect become P on Mg's site beside a vacancy of P. No barrier to that change was calculated, so a plain vacancy may persist, with other levels. Only the nearest neighbours are listed, so longer bonds may be left out.", "The study in r²SCAN has these doubts, which the hybrid hasn't tested. With the Fermi level at the valence-band top, Sn on Mg's site and a distant vacancy of Sn together cost 2.1 eV less, so there this vacancy may turn into such a pair."]}, "run_times": {"this_property": ["Our DFT code, r²SCAN single point (8 atoms, 75 k-points): 9 s on 4 vCPUs (Intel Xeon Platinum 8488C).", "Our DFT code, HSE06 single point with band energies (8 atoms, 75 k-points, bands at 3 k-points): 26 s on 16 vCPUs (AMD EPYC).", "Our DFT code, r²SCAN single point with band energies (8 atoms, 5×5×5 k-mesh, bands at 4 k-points): 4 s on 4 vCPUs (AMD EPYC 9R45).", "Our DFT code, r²SCAN DFPT Γ-point phonons, permittivity and Born charges with their ground state (8 atoms, 75 k-points, 7×7×7 k-mesh for the density and further k-points of its own for the field's response): 73 s on 4 vCPUs (Intel Xeon 6975P-C).", "pydefect, finite-size charge corrections, 49 runs: 2 to 3 s each on 4 vCPUs, summing to 99 s.", "Its runs, timed or not, include those on the perfect crystal, and the semilocal search for the defect's structures."]}}